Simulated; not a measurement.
{"formula": "Cs2OSeCl4", "space_group": "Cmcm", "property": "band gap", "method": {"name": "HSE06, without phonons or spin–orbit coupling, but for the values that name the coupling", "program": "dft", "known_error": "In our tests on crystals other than halides to which it gave 4 to 6 eV, HSE06 missed 14 measured band gaps by 0.4 eV on average, nearly always too narrow, and 28 edges of absorption by as much, either way."}, "notes": ["HSE06's band edges were sought on its k-mesh, at points where the ground state's bands lie at or near their edges, and where its own levels pointed to a narrower gap. So a place that symmetry doesn't fix is usually taken from those bands, and is only rough.", "Coordinates of k are in the reciprocal axes of the conventional cell."], "values": {"band_gap_eV": 4.01, "gap_type": "indirect", "valence_top_at": "zone-boundary point k = (0.5, 0.5, 0)", "conduction_bottom_at": "near k = (0, 0, 0.22)", "least_direct_gap_eV": 4.17, "least_direct_gap_at": "near k = (0.46, 0, 0)", "band_gap_with_spin_orbit_eV": 3.97}, "structure": {"cell": {"a": 7.42, "b": 15.347, "c": 8.655}, "sites": [["Cs", "4c", 0, 0.0406, 0.25], ["Cs", "4c", 0, 0.726, 0.25], ["O", "4c", 0, 0.2515, 0.25], ["Se", "4c", 0, 0.3562, 0.25], ["Cl", "16h", 0.239, 0.3787, 0.0488]], "relaxed_in": "r²SCAN+rVV10", "starting_structure": "a calculated one, made by putting other elements into a structure from the Materials Project or the Crystallography Open Database and relaxing it with the learned potential PET-OMat"}, "ground_state": {"method": "r²SCAN+rVV10", "program": "dft", "energy_above_hull_meV_per_atom": 22, "band_gap_eV": 3.32, "magnetic_order": "none"}, "notes_on_the_results": {"notes": ["The gap with spin–orbit coupling is HSE06's, less the 0.04 eV that the coupling takes from the gap in r²SCAN on this structure."]}, "run_times": {"this_property": ["HSE06 single point with band energies (16 atoms, 3×3×3 k-mesh, bands at 10 k-points): 77 s on 16 vCPUs (Intel Xeon).", "r²SCAN single point, 2 runs (16 atoms): 24 s (3×3×3 k-mesh) and 37 s (90 k-points) on 4 vCPUs (Intel Xeon).", "r²SCAN single point with band energies, 2 runs (16 atoms, 3×3×3 k-mesh): 12 s (bands at 39 k-points) and 13 s (bands at 49 k-points) on 16 vCPUs (Intel Xeon).", "r²SCAN single point with band energies (16 atoms, 3×3×3 k-mesh, bands at 15 k-points): 38 s on 4 vCPUs (Intel Xeon).", "r²SCAN+SOC single point with band energies (16 atoms, 3×3×3 k-mesh, with a search for the band edges over many further k-points): 28 s on 16 vCPUs (Intel Xeon).", "Together these used 41 vCPU-minutes.", "Of these, the runs added for a study of the band edges with spin–orbit coupling (methods run: r²SCAN, r²SCAN+SOC) used 21 vCPU-minutes.", "A calculation may also rest on runs that weren't added for it."]}}